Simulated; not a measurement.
{"formula": "Sc2OsGa", "space_group": "P4/mmm", "property": "relaxed structure and formation energy", "method": {"name": "r²SCAN", "program": "dft", "known_error": "On alloys and other crystals with few anions or none in our tests, it missed measured formation enthalpies by 0.05 eV per atom and volumes by 1.5% on average. Its competing phases and elements may have used any of our builds. Put on one zero, their energies agreed within 0.13 meV per atom in nine of ten, but about one magnetic run in fifty ended in another state."}, "notes": ["A learned potential took the relaxation's first steps, and DFT finished it. No distortion of lower symmetry was looked for, except any that an order of spins or orbitals brings, so the crystal may be unstable against one.", "The values with spin–orbit coupling rest on a further run, with no atom moved. All the others leave it out.", "The hull is built from a list of measured and predicted phases of these elements, in the same method. Most of those were relaxed by a learned potential and then loosely by DFT, which in a few left the potential's cell as it was.", "In our tests the cohesive energies of 22 transition metals missed by 0.4 eV per atom on average, and a compound carries its elements' errors in proportion.", "The states at the Fermi level are averaged over about 0.1 eV.", "The formation energy is relative to hcp Sc (ferromagnetic in r²SCAN, unlike the real metal; the moments lower that metal by about 40 meV per Sc atom), hcp Os and α-Ga."], "values": {"formation_energy_eV_per_atom": -0.644, "energy_above_hull_meV_per_atom": 0, "cohesive_energy_eV_per_atom": 5.4, "band_gap_eV": 0.0, "states_at_fermi_level_per_eV_per_atom": 0.33, "unenhanced_sommerfeld_coefficient_mJ_per_K2_per_mol_of_atoms": 0.79, "density_g_per_cm3": 8.27, "volume_Å3_per_atom": 17.57, "magnetic_order": "none", "formation_energy_with_spin_orbit_eV_per_atom": -0.635, "band_gap_with_spin_orbit_eV": 0.0, "states_at_fermi_level_with_spin_orbit_per_eV_per_atom": 0.33, "dimensions_of_bonding": 3, "is_polar": false, "nearest_neighbours_Å": {"Sc–Os": 2.78, "Sc–Ga": 2.9}, "neighbours": {"Sc": "4 Os at 2.78 Å, 4 Ga at 2.90 Å and 6 Sc (1 at 3.02, 4 at 3.30 and 1 at 3.45 Å)", "Os": "8 Sc at 2.78 Å and 2 Ga at 3.23 Å", "Ga": "8 Sc at 2.90 Å, 2 Os at 3.23 Å and 4 Ga at 3.30 Å"}, "shortest_distances_of_other_pairs_Å": {"Os–Os": 3.3}, "lowest_mixture_of_other_formulas": [{"formula": "Sc3Os2Ga", "space_group": "P4/mmm", "share_of_atoms": 0.5, "formation_energy_eV_per_atom": -0.565, "structure_is_from": "Alexandria"}, {"formula": "Sc3OsGa2", "space_group": "P4/mmm", "share_of_atoms": 0.5, "formation_energy_eV_per_atom": -0.661, "structure_is_from": "OQMD"}], "energy_above_that_mixture_meV_per_atom": -31}, "structure": {"cell": {"a": 3.297, "c": 6.465}, "sites": [["Sc", "2g", 0, 0, 0.2334], ["Os", "1c", 0.5, 0.5, 0], ["Ga", "1d", 0.5, 0.5, 0.5]], "relaxed_in": "r²SCAN", "before_relaxation": {"source": "a calculated one from the Open Quantum Materials Database", "space_group": "P4/mmm", "cell": {"a": 3.299, "c": 6.536}, "sites": [["Sc", "2g", 0, 0, 0.2325], ["Os", "1c", 0.5, 0.5, 0], ["Ga", "1d", 0.5, 0.5, 0.5]]}}, "notes_on_the_results": {"notes": ["Learned potentials relaxed some other structures of this formula and put them higher, and DFT didn't calculate them. The nearest is in space group Fm-3m, and is estimated to lie about 60 meV per atom higher.", "The relaxed crystal is itself among the listed phases, one from OQMD.", "No lower state came from starting with parallel spins."]}, "run_times": {"relaxation_and_ground_state": ["The learned potential PET-MAD, first guess at the structure, which DFT may not use (4 atoms): 21 s on 4 vCPUs (AMD EPYC).", "r²SCAN single point, 4 runs (4 atoms): from 6 s (432 k-points, light settings) to 14 s (432 k-points, spin-polarised, light settings) on 4 vCPUs, summing to 39 s.", "r²SCAN relaxation (4 atoms, 512 k-points, 5 steps): 8 s on 4 vCPUs (Intel Xeon 6975P-C).", "r²SCAN relaxation (4 atoms, 2,800 k-points, 5 steps): 10 s on 16 vCPUs (AMD EPYC).", "r²SCAN single point with band energies (4 atoms, 576 k-points, bands at 269 k-points): 30 s on 4 vCPUs (AMD EPYC 7R43).", "r²SCAN single point with density of states (4 atoms, 2,000 k-points): 10 s on 4 vCPUs (AMD EPYC 9R45).", "r²SCAN+SOC single point with density of states (4 atoms, 2,000 k-points): 24 s on 4 vCPUs (Intel Xeon 6975P-C).", "Together these used 11 vCPU-minutes."]}}